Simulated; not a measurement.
{"material": "amorphous Sb₂₅Ge₇Te₆₈", "family": "selector and phase-change alloys", "design": {"base": "Te", "second": "Sb", "second_percent": 25, "third": "Ge", "third_percent": 7, "fourth": null, "fourth_percent": 0}, "nominal_atomic_percent": {"Ge": 7.0, "Sb": 25.0, "Te": 68.0}, "method": "A learned potential (a NEP) cooled 6 melts of about 98 atoms (starting temperature 1200 K) at 0.7 to 2.1 K/ps, under 0.3 GPa, and another, PET-MAD, annealed them. r²SCAN+rVV10 then relaxed each glass's atoms and volume at 0 K. The melts were cooled under a load, which was chosen to bring six trial glasses near their measured densities. So fast a quench leaves more disorder than a real glass has, and the composition may really crystallise or unmix. The cells were relaxed in r²SCAN+rVV10 at one k-point, without spin, first by VASP and then more tightly by our DFT code, which moved a cell's atoms by up to 1.26 Å. The density, the neighbours, the spectrum and HSE06's levels are our DFT code's, of the cells as it left them. The moduli, the formation energy and any dielectric constant are VASP's, of the cells as VASP had left them. A cell counts as relaxed if no force is over 0.15 eV/Å. A learned potential proposes how the ions follow a strain or a field, and directions in which it slides are pinned. That can leave one cell's modulus a fifth too high. The moduli are Voigt's averages, an upper bound. Neighbours are counted within 0.4 Å of the sum of their covalent radii but not across four-membered rings, and their means are over the atoms. The mean bond length averages each kind of bond's median. The formation energy is from the elements' crystals and molecules, whose runs had their own cutoff and k-meshes, with no correction. The electrons' responses are plain r²SCAN's. The spectrum is our DFT code's, of independent electrons on a 2×2×2 mesh, with the empty bands raised by HSE06's shift. Tauc's line is fitted where α is 100,000 to 400,000 per cm. The index is at 1550 nm, from that spectrum alone. The index leaves out the defects' absorption, below the Tauc gap or under 0.25 eV in r²SCAN. From that cut up to the foot of the range of Tauc's fit, or to 0.2 eV above the cut if that is higher, ε₂ is capped by a curve of Tauc's form, (1 − cut/E)², which is scaled to meet the spectrum there, so that ε₂ falls to zero with no step. That shape is a choice. The index's standard error holds the cut and the cap still. A nearly gapless cell's index can be a fifth from the others'. The gap between a cell's HSE06 levels is left out where its gap at Γ in r²SCAN+rVV10 is under 0.25 eV, as such a cell may have a lower state with spin.", "check_against_measurements": {"summary": "Against measurements on chalcogenide films and glasses, this method's mean error, and its root-mean-square error in a change, were: density 3% low and 4% (32 cases, and 1 with no value); Young's modulus 14% low and 20% (32 cases); index 7% high and 11% (18 cases); dielectric constant κ 4% high and 24% (8 cases, and 2 with no value); Tauc gap 22% low and 29% (27 cases). Over amorphous materials of all sorts, they were 1% high and 2% for 50 bond lengths, and 1% high and 13% for 53 coordination numbers. Between like materials the Tauc gap did no better than predicting no change. There were too few cases to judge dielectric constant κ. No formation energy or thermal conductivity was compared. The check didn't have the cap on the spectrum, or our DFT code's relaxation, spectra and levels, so the errors with those are untested.", "properties": {"density": {"bar": "met", "least_change_taken_as_resolved": "10%"}, "Young's modulus": {"bar": "missed, with an error in a change of 20%, against a bar of 13% and 44% for predicting no change", "least_change_taken_as_resolved": "22%"}, "refractive index": {"bar": "missed, with an error in a change of 11%, against a bar of 3.5% and 22% for predicting no change", "least_change_taken_as_resolved": "13%"}, "mean bond length": {"bar": "missed, with an error in a change of 2.7% among films, against a bar of 2% and 22% for predicting no change", "least_change_taken_as_resolved": "4%"}, "mean coordination number": {"bar": "missed, with an error in a change of 13% (15% among films), against a bar of 10% and 69% for predicting no change", "least_change_taken_as_resolved": "17%"}}, "failed": {"Tauc gap, between like materials": "an error in a change of 29%, against a bar of 9% and 24% for predicting no change"}}, "density_g_per_cm3": {"mean": 5.772, "standard_error": 0.042, "cells": 4}, "youngs_modulus_gpa": null, "refractive_index": {"mean": 4.847, "standard_error": 0.137, "cells": 4}, "tauc_gap_ev": {"mean": 0.655, "standard_error": 0.037, "cells": 4}, "mean_coordination": {"mean": 2.543, "standard_error": 0.038, "cells": 4}, "mean_bond_length_angstrom": {"mean": 2.837, "standard_error": 0.007, "cells": 4}, "formation_energy_ev_per_atom": {"mean": 0.027, "standard_error": 0.002, "cells": 4}, "reuss_lower_bound_on_youngs_modulus_gpa": null, "neighbours": {"Ge": {"Sb": {"number": 0.071, "median_distance_angstrom": 2.846}, "Te": {"number": 3.5, "median_distance_angstrom": 2.662}}, "Sb": {"Ge": {"number": 0.02, "median_distance_angstrom": 2.846}, "Sb": {"number": 0.041, "median_distance_angstrom": 3.031}, "Te": {"number": 3.194, "median_distance_angstrom": 2.896}}, "Te": {"Ge": {"number": 0.366, "median_distance_angstrom": 2.662}, "Sb": {"number": 1.168, "median_distance_angstrom": 2.896}, "Te": {"number": 0.642, "median_distance_angstrom": 2.818}}}, "spectrum": {"note": "Near and below the gap it includes the defect states that so fast a quench leaves. There one cell's transition can dominate, and so coarse a mesh can exaggerate it.", "photon_energy_ev": [0.2, 0.7, 1.2, 1.7, 2.2, 2.7, 3.2, 3.7], "epsilon_2": [0.0, 4.248, 9.968, 17.307, 22.022, 21.424, 17.801, 14.017]}, "each_cells_hse06_gap_between_levels_at_gamma_ev": null, "hse06_shift_of_the_spectrum_ev": 0.261, "each_cells_refractive_index": [4.905, 4.455, 4.882, 5.124], "notes_on_the_results": {"why_null": "Values of each_cells_hse06_gap_between_levels_at_gamma_ev, youngs_modulus_gpa and reuss_lower_bound_on_youngs_modulus_gpa that aren't known to be sound are left out.", "remarks": ["1 of the 6 melts showed Bragg peaks at first, and ended amorphous only when cooled again, faster.", "2 of the 6 melts ended with crystallites or stacked layers, and are left out.", "Cell 1 gave no response to a field. As VASP had left it, its gap in r²SCAN is under 0.25 eV, which is too narrow for a finite field.", "Cell 3 gave no response to a field. As VASP had left it, its gap in r²SCAN is under 0.25 eV, which is too narrow for a finite field.", "Cell 4 gave no response to a field. As VASP had left it, its gap in r²SCAN is under 0.25 eV, which is too narrow for a finite field.", "HSE06's highest filled and lowest empty levels at Γ may be a defect's.", "HSE06's shift is how much further apart it puts the six levels on each side of the gap, on average, than r²SCAN does.", "Tauc's line is fitted to the cells' mean r²SCAN spectrum of independent electrons, raised by HSE06's shift, where α is 100,000 to 400,000 cm⁻¹.", "The cells that have a spectrum have a mean density of 5.772 g/cm³.", "These cells' mean spectrum absorbs at the index's wavelength (α is about 40,000 cm⁻¹, before any cap), so that figure is the real part.", "The index depends on the place and the shape of its cut. With a linear ramp from 0.2 eV below the cut to 0.2 eV above it, in place of the cap, it would be 4.835."]}, "run_times": ["melt and quench on a learned NEP in LAMMPS, and an anneal on PET-MAD-S 1.6, 6 runs (97 to 103 atoms): 780 to 1,271 s each on 4 vCPUs (AMD EPYC).", "r²SCAN+rVV10 relaxation in our DFT code, 4 runs (97 to 103 atoms): 154 to 393 s each on 8 vCPUs (AMD EPYC).", "r²SCAN optical spectrum and HSE06 levels in our DFT code, 4 runs (97 to 103 atoms): 118 to 173 s each on 16 vCPUs (AMD EPYC)."]}